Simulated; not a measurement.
{"formula": "TlAl(CO3)2", "space_group": "R-3", "property": "relaxed structure and formation energy", "method": {"name": "r²SCAN", "program": "our DFT code", "known_error": "On oxides and halides in our tests, it missed measured formation enthalpies by 0.07 eV per atom and volumes by 1% on average. Its competing phases and elements may have used any of our builds. Put on one zero, their energies agreed within 0.13 meV per atom in nine of ten, but about one magnetic run in fifty ended in another state."}, "notes": ["A learned potential took the relaxation's first steps, and DFT finished it. No distortion of lower symmetry was looked for, except any that an order of spins or orbitals brings, so the crystal may be unstable against one.", "The values with spin–orbit coupling rest on a further run, with no atom moved. All the others leave it out. In our tests on six compounds, our DFT code and VASP differed by 0.01 eV per atom on average in the coupling's effect on the formation energy.", "The hull is built from a list of measured and predicted phases of these elements, in the same method. Most of those were relaxed by a learned potential and then loosely by DFT, which in a few left the potential's cell as it was.", "Without spin–orbit coupling, which lowers free atoms of Tl, Pb, Bi and Po, the cohesive energy is too high.", "Our list of phases has no other structure of this formula, so none was compared.", "The gap in r²SCAN is typically 20 to 30% too narrow, by our tests.", "With spin–orbit coupling a gap in r²SCAN is usually too narrow, so it needn't be nearer the real one than the gap without."], "values": {"formation_energy_eV_per_atom": -1.855, "energy_above_hull_meV_per_atom": 0, "cohesive_energy_eV_per_atom": 5.65, "band_gap_eV": 4.47, "gap_is_direct": false, "least_direct_gap_eV": 4.66, "density_g_per_cm3": 4.81, "volume_Å3_per_atom": 12.14, "magnetic_order": "none", "formation_energy_with_spin_orbit_eV_per_atom": -1.836, "band_gap_with_spin_orbit_eV": 4.24, "least_direct_gap_with_spin_orbit_eV": 4.42, "dimensions_of_bonding": 3, "is_polar": false, "nearest_neighbours_Å": {"C–O": 1.28, "Al–O": 1.9, "Tl–O": 2.85}, "neighbours": {"Tl": "6 O at 2.85 Å", "Al": "6 O at 1.90 Å [AlO₆ octahedron]", "C": "3 O at 1.28 Å", "O": "1 C at 1.28 Å, 1 Al at 1.90 Å (C–O–Al 132°) and 1 Tl at 2.85 Å"}, "lowest_mixture_of_other_formulas": [{"formula": "CO2", "space_group": "Pa-3", "share_of_atoms": 0.45, "formation_energy_eV_per_atom": -1.365, "structure_is_from": "the Materials Project"}, {"formula": "Tl2CO3", "space_group": "C2/m", "share_of_atoms": 0.3, "formation_energy_eV_per_atom": -1.226, "structure_is_from": "the Materials Project"}, {"formula": "Al2O3", "space_group": "R-3c", "share_of_atoms": 0.25, "formation_energy_eV_per_atom": -3.308, "structure_is_from": "the Materials Project"}], "energy_above_that_mixture_meV_per_atom": -46}, "structure": {"cell": {"a": 4.698, "c": 19.049}, "sites": [["Tl", "3a", 0, 0, 0], ["Al", "3b", 0, 0, 0.5], ["C", "6c", 0, 0, 0.222], ["O", "18f", 0.0342, 0.4315, 0.8908]], "relaxed_in": "r²SCAN", "before_relaxation": {"source": "a calculated one, made by putting other elements into a structure from the Materials Project or the Crystallography Open Database and relaxing it with the learned potential PET-OMat", "space_group": "R-3", "cell": {"a": 4.766, "c": 19.217}, "sites": [["Tl", "3a", 0, 0, 0], ["Al", "3b", 0, 0, 0.5], ["C", "6c", 0, 0, 0.2218], ["O", "18f", 0.0341, 0.435, 0.8908]]}}, "notes_on_the_results": {"notes": ["Through its 6 O, Tl shares corners with 6 Al and 6 C. Through its 6 O, Al shares corners with 6 Tl and 6 C. Through its 3 O, C shares corners with 3 Tl and 3 Al.", "The formation energy is relative to hcp Tl, fcc Al, graphite and O₂ molecules.", "The relaxed crystal is itself among the listed phases, one from our own calculations.", "No moments survive from a start with parallel spins.", "The band gap is indirect, from a point near k = (0.28, 0.19, 1) to the zone-boundary point k = (0.5, 0, 0.5). The least direct gap lies at a point near k = (0.43, 0.07, 1.07). Here k is in the reciprocal axes of the conventional cell."]}, "run_times": {"relaxation_and_ground_state": ["The learned potential PET-MAD, first guess at the structure, which DFT may not use (10 atoms): 11 s on 4 vCPUs (Intel Xeon).", "Our DFT code, r²SCAN single point, 2 runs (10 atoms): 4 s (81 k-points, spin-polarised) and 4 s (49 k-points) on 4 vCPUs (AMD EPYC).", "Our DFT code, r²SCAN relaxation (10 atoms, 81 k-points, 8 steps): 9 s on 4 vCPUs (AMD EPYC).", "Our DFT code, r²SCAN relaxation (10 atoms, 320 k-points, 2 steps): 6 s on 16 vCPUs (AMD EPYC).", "Our DFT code, r²SCAN single point with band energies, 3 runs (10 atoms, 81 k-points): from 5 s (bands at 15 k-points) to 10 s (bands at 99 k-points) on 4 vCPUs (AMD EPYC), summing to 23 s.", "Our DFT code, r²SCAN+SOC single point with band energies (10 atoms, 49 k-points, bands at 12 k-points): 8 s on 4 vCPUs (AMD EPYC).", "Our DFT code, r²SCAN+SOC single point with band energies (10 atoms, 49 k-points, with a search for the band edges over many further k-points): 6 s on 16 vCPUs (AMD EPYC).", "Together these used 7.1 vCPU-minutes."]}}